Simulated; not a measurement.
{"formula": "SnO2", "space_group": "P4_2/mnm", "property": "point defect", "of": {"defect": "S on O's site"}, "method": {"name": "r²SCAN supercell at one k-point, searched from several starting structures in PBEsol, corrected for its size, and set against HSE06's band edges", "program": "VASP 6.6.1, with our DFT code for the band edges and the permittivity, and pydefect 0.10.1 for the correction", "known_error": "This sort of defect wasn't checked systematically, but donors' levels deeper than 0.1 eV were 0.4 eV from measured ones on average, and anion vacancies' 0.6 eV; formation energies were 0.5 eV off for Schottky and Frenkel pairs, nearly all in halides, and a like calculation of neutral oxygen vacancies was 0.8 eV off."}, "notes": ["Charges from +2 to −2 were calculated, in a supercell of 72 atoms whose images lie 9.5 Å apart. There, at one mean-value k-point, away from Γ, VASP relaxed 13 defect structures with PBEsol, and then, with r²SCAN, the best at each charge that the defect held. A relaxation stops, often at its first step in the second functional, once it is predicted to gain under 4 meV more in the first or 8 meV in the second, and that gain is counted. One that runs out of steps may have up to 50 meV left. The size correction (after Kumagai and Oba) uses a static permittivity of 9.6 to 11.9 by axis.", "O₂ is taken as no richer than at 1000 K and 1 bar, and all else is at 0 K.", "An electron that might trap itself beside it wasn't sought. Only the nearest neighbours are listed, so longer bonds may be left out. HSE06 often makes so wide a gap too narrow, by a few tenths of an eV or, in the widest, by over 2 eV, so levels may lie further from one edge or both than is given, and one just inside the true gap may be missed. The edges' error also passes into the formation energies of charged states, and of those with a shallow or localised carrier.", "The remaining notes are on the crystal's structure and ground state.", "The gap of an oxide of Zn, Cd, In or tetravalent Sn in r²SCAN is often half the real one."], "caution": "Some of these results are doubtful; see the notes after them.", "values": {"host_band_gap_eV": 2.84, "stable_charges": [1, 0], "transition_levels": [{"charges": "+1/0", "above_valence_band_eV": 1.13, "below_conduction_band_eV": 1.71}], "formation_energy_with_fermi_level_at_valence_band_top_eV": {"+1": 1.32, "0": 2.45}, "formation_energy_with_fermi_level_in_mid_gap_eV": 2.45, "growth_for_these_energies": {"favours_the_defect": "most", "chemical_potentials_from_elements_at_0_K_eV": {"S": -0.49, "O": -2.56}, "in_equilibrium_with": ["solid SnS₂ from the Materials Project"]}, "unpaired_electrons": {"+1": 1, "0": 0}, "capture_of_a_carrier": {"charge_before": 1, "captures": "electron", "zero_phonon_line_eV": 1.71, "relaxation_energy_eV": 0.7, "mean_phonon_energy_meV": 57, "huang_rhys_factor": 12.3, "classical_barrier_to_nonradiative_capture_eV": 0.36, "emission_peak_if_radiative_eV": 1.01, "emission_width_at_300_K_eV": 0.53}}, "structure": {"cell": {"a": 4.76, "c": 3.201}, "sites": [["Sn", "2a", 0, 0, 0], ["O", "4f", 0.3059, 0.3059, 0]], "relaxed_in": "r²SCAN", "starting_structure": "a calculated one from the Materials Project"}, "ground_state": {"method": "r²SCAN", "program": "our DFT code", "energy_above_hull_meV_per_atom": 0, "magnetic_order": "none"}, "notes_on_the_results": {"notes": ["Aligned by the mean electrostatic potential, HSE06's valence-band top lies 0.90 eV below r²SCAN's, and its conduction-band bottom 0.15 eV above r²SCAN's, whose gap is 1.80 eV with the supercell's settings. These values leave out spin–orbit coupling, which hardly changes the ground state's gap. Unless it is said below, a deep level stays put while those edges move, so its depth changes by that edge's shift.", "At a charge of 0, it has 3 Sn at 2.29 to 2.34 Å, where O had 3 Sn at 2.06 Å, and lies 0.5 Å off the site. At a charge of +1, with one unpaired electron and 54% of the atoms' spin on one S, it has 3 Sn at 2.33 to 2.39 Å and 5 O at 2.78 to 2.83 Å, where O had 3 Sn at 2.06 Å and 5 O at 2.61 to 2.92 Å, and lies 0.4 Å off the site.", "At a charge of +1 the defect can capture an electron from the conduction-band bottom, which frees 1.71 eV. The atoms then move, by 2.1 amu^½ Å in mass-weighted distance, and give 0.70 eV to phonons, so the emission peaks at 1.01 eV. Of that relaxation, 0.30 eV is the correction for the cell's size, mostly for the ions' polarisation beyond it. The motion and its forces are only those within the cell. By the forces that set off that motion, the phonons' mean energy is 57 meV, and so the Huang–Rhys factor is 12. That makes the band 0.47 eV wide at half its height in the cold, and 0.53 eV at 300 K. The two states' parabolas cross 0.36 eV up, which is the classical barrier to capture without light. Any error in HSE06's gap passes into these energies. Stiff modes rule the phonons' mean energy, so the Huang–Rhys factor is a lower bound. In our tests in GaN, this method's emission peaks were 0.15 to 0.9 eV too low.", "With the Fermi level at the valence-band top, the formation energy is 2.85 eV at a charge of +2. By these runs that charge is never stable, and in a larger cell the defect may not keep it.", "The remaining notes are on the crystal's structure and ground state.", "The crystal's relaxation began in space group Pnnm with 6 atoms in the primitive cell, and ended within 0.03 Å of the higher symmetry of space group P4_2/mnm."]}, "run_times": {"this_property": ["Our DFT code, r²SCAN single point (6 atoms, 175 k-points): 5 s on 4 vCPUs (AMD EPYC).", "Our DFT code, HSE06 single point (6 atoms, 175 k-points): 10 s on 16 vCPUs (AMD EPYC).", "Our DFT code, r²SCAN single point with band energies (6 atoms, 250 k-points, bands at 4 k-points): 5 s on 4 vCPUs (AMD EPYC).", "Our DFT code, r²SCAN DFPT Γ-point phonons, permittivity and Born charges with their ground state (6 atoms, 192 k-points, further k-points of its own for the field's response): 42 s on 4 vCPUs (AMD EPYC).", "pydefect, finite-size charge corrections, 15 runs: 2 to 3 s each on 4 vCPUs, summing to 32 s.", "Its runs, timed or not, include those on the perfect crystal, and any on an element, but not those behind its hull of competing phases."]}}